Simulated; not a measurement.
{"molecule": "AlHPh", "what": "The cross section and rate for the ionisation of hydrido(phenyl)aluminium by electrons, with its polarisability, in the gas", "formula": "C6H6Al", "ligands": {"Ph": "phenyl"}, "about": "Each species is calculated as one molecule in vacuum, in its lowest form found. Molecules are chosen to fill series, and some have never been made.", "series": ["The ions of MHPh, in the gas", "The ions of AlPhX, in the gas", "The ions of AlHX, in the gas"], "method": {"structure": "The lowest form found of the neutral, a doublet, from starts that the learned potential OrbMol-v2 proposed. It was relaxed in ωB97X-D3(BJ), in PySCF.", "cross_section": "The binary-encounter-Bethe (BEB) model of Kim and Rudd (Phys. Rev. A 50, 3954), a formula with no fitted constant, on the binding and kinetic energies of Hartree–Fock orbitals from PySCF 2.15.1. Those are in def2-TZVP. The level with the largest share (97%) of the orbital that ωB97X-D3(BJ)'s ion lacks is moved to ωB97M-V's vertical ionisation energy, as is any that lies above that, and the others keep Hartree–Fock's energies, which are often too deep. The rates depend strongly on those levels, so they're rougher than the peak. It's the total over all the ions that a collision gives, but leaves out excitation followed by autoionisation. Orbitals of like energies are listed together. Atoms beyond Ne have that basis uncontracted, and SBKJC core potentials, after Huo and Kim (Chem. Phys. Lett. 319, 576). Ionisation from those cores is left out.", "on_G₀W₀'s_levels": "The same sum, on ωB97X-D3(BJ)'s orbitals in that basis, with their binding energies from PySCF's G₀W₀ (density-fitted, by analytic continuation), and with no level moved. Each estimates a band of the photoelectron spectrum, without spin–orbit coupling, though beyond about 20 eV a real band often breaks up into satellites. Levels that DFT puts deeper than 40 eV only keep DFT's energies, and are marked so. A level's make-up is Löwdin's, in the free atoms' orbitals. Each spin has levels of its own, which only roughly stand for the ion's multiplets.", "dipole_and_polarisability": "ωB97M-V without its VV10 term, in PySCF, with all electrons in x2c-TZVPPall and diffuse functions. The polarisability is the electronic part alone, from the dipole in small static fields."}, "checks_against_measurements": ["On 13 measured peak cross sections of main-group molecules (etchants, CO2 and halides of Si, Ga, Ge and Sn), BEB on Hartree–Fock's levels is off by a mean of 1.54 Å² (20.6%), and it misses the limits that were set beforehand (20% in values, 50% in their differences, and 85% of those with the right sign). Its mean signed error is -9.8%, and its largest is 3.71 Å². Its differences between related molecules are 38% off, and 10 of the 11 that are clearly not zero have the right sign. On those 13, BEB on G₀W₀'s levels is off by 22.7%, and misses the limits too. On 7 more (alcohols, oxides of nitrogen and C2H2), which are too few to judge, the two are off by 12.5% and 20.6%, or 16.1% and 19.5% with a rough value for SiMe4.", "The rates, and the cross sections away from the peak, aren't checked.", "On 240 measured photoelectron bands up to 20 eV, of 50 small closed-shell molecules with no metal (matched in order), G₀W₀ is off by a mean of 0.24 eV (1.6%) and at most 1.0 eV, which passes the limit of 3% that was set beforehand. On 58 measured first bands of closed shells, many with heavy atoms, G₀W₀ is off by a mean of 0.15 eV (1.3%) and at most 0.5 eV, which passes the limit of 3% that was set beforehand. Radicals' aren't checked.", "On 16 measured polarisabilities (of hydrides, halides, three metallocenes and OsO4), ωB97M-V is off by a mean of 0.31 Å³ (3.6%), which passes the limit of 6% that was set beforehand, as do its trends. It had no case like this one, so this counts as unchecked."], "vertical_ionisation_energy_eV": {"ωB97M-V": 7.17, "PBE0-D3(BJ)": 7.34, "r²SCAN-D4": 7.37, "B2GP-PLYP-D3(BJ)": 7.26, "CCSD(T)": 7.3}, "Hartree–Fock_orbitals_[binding_eV,kinetic_eV,electrons]": [[8.1, 12.4, 1, "moved to the ionisation energy"], [9.6, 28.2, 4], [10.8, 26.9, 1], [11.6, 28.3, 1], [13.1, 20.2, 1], [13.2, 37.3, 2], [13.7, 23.6, 3], [15.2, 30.0, 1], [15.5, 25.9, 1], [15.8, 32.1, 2], [16.7, 39.2, 2], [17.0, 33.5, 2], [19.0, 25.2, 2], [22.1, 38.7, 4], [27.4, 42.1, 4], [31.1, 39.0, 2], [305.6, 435.9, 12]], "BEB_cross_section_Å²": {"8 eV": 0.207, "10 eV": 0.822, "12 eV": 1.95, "15 eV": 3.89, "20 eV": 7.39, "30 eV": 12.2, "50 eV": 15.8, "70 eV": 16.3, "100 eV": 15.6, "200 eV": 12.0, "500 eV": 6.9, "1000 eV": 4.15}, "its_peak": {"eV": 67, "Å²": 16.4}, "BEB_rate_coefficient_for_Maxwellian_electrons_m³_per_s": {"kT = 2 eV": {"value": 1.1e-15, "with_the_methods'_highest_and_lowest_ionisation_energies": [1e-15, 1.1e-15]}, "kT = 3 eV": {"value": 6.1e-15, "with_the_methods'_highest_and_lowest_ionisation_energies": [5.8e-15, 6.1e-15]}, "kT = 5 eV": {"value": 3e-14, "with_the_methods'_highest_and_lowest_ionisation_energies": [2.9e-14, 3e-14]}, "kT = 10 eV": {"value": 1.3e-13, "with_the_methods'_highest_and_lowest_ionisation_energies": [1.3e-13, 1.3e-13]}}, "on_G₀W₀'s_levels": {"G₀W₀_levels_[binding_eV,kinetic_eV,electrons,make-up]": [[7.7, 13.5, 1, "55% Al 3p, 24% Al 3s"], [9.3, 29.2, 4, "97% C 2p"], [10.2, 28.6, 1, "49% C 2p, 27% H 1s"], [10.6, 29.0, 1, "50% C 2p, 28% H 1s"], [12.2, 38.0, 2, "69% C 2p, 29% H 1s"], [12.5, 22.1, 1, "39% H 1s, 31% C 2p"], [12.6, 24.8, 2, "95% C 2p"], [12.9, 24.6, 1, "38% H 1s, 36% C 2p"], [13.9, 28.2, 1, "62% C 2p, 22% H 1s"], [14.2, 25.0, 1, "56% C 2p, 22% H 1s"], [14.5, 32.9, 2, "72% C 2p, 25% H 1s"], [14.9, 39.4, 2, "95% C 2p"], [15.5, 34.6, 2, "40% C 2p, 37% H 1s"], [17.2, 25.4, 2, "62% C 2p, 26% H 1s"], [19.4, 39.4, 4, "52% C 2p, 30% C 2s"], [23.4, 42.9, 4, "60% C 2s, 28% C 2p"], [26.2, 39.6, 2, "71% C 2s"], [279.7, 435.4, 12, "99% C 1s", "DFT's"]], "BEB_cross_section_Å²": {"8 eV": 0.0568, "10 eV": 0.692, "12 eV": 1.93, "15 eV": 4.3, "20 eV": 8.41, "30 eV": 13.9, "50 eV": 17.8, "70 eV": 18.2, "100 eV": 17.2, "200 eV": 13.2, "500 eV": 7.56, "1000 eV": 4.53}, "its_peak": {"eV": 65, "Å²": 18.2}, "BEB_rate_coefficient_for_Maxwellian_electrons_m³_per_s": {"kT = 2 eV": 1e-15, "kT = 3 eV": 6.3e-15, "kT = 5 eV": 3.3e-14, "kT = 10 eV": 1.5e-13}, "agreement": "Its first level, at 7.71 eV, is 8% above ωB97M-V's vertical ionisation energy. Its peak is 11% above that on Hartree–Fock's levels, and its rate at kT = 3 eV is 3% above theirs."}, "in_ωB97M-V": {"dipole_moment_D": 0.91, "mean_polarisability_Å³": 16.5}, "atoms_in_ωB97X-D3(BJ)_Å": "Al 0.000 0.000 0.000; H 1.087 0.620 1.008; C -1.420 0.727 -2.505; C -1.738 1.559 -3.579; C -1.122 2.808 -3.697; C -0.193 3.221 -2.740; C 0.119 2.383 -1.667; C -0.487 1.119 -1.526; H -1.912 -0.250 -2.428; H -2.467 1.235 -4.329; H -1.369 3.462 -4.539; H 0.289 4.200 -2.831; H 0.851 2.722 -0.925", "run_times": ["ωB97X-D3(BJ) relaxations of a neutral species, with its vibrations, and its single points in four functionals and with spin–orbit coupling, and its ions at that structure, its Hartree–Fock orbitals and its dipole in small fields, in PySCF (13 atoms): 498 s on 8 vCPUs (AMD EPYC).", "ωB97X-D3(BJ) single points of a neutral and its cation, with the neutral's Hartree–Fock orbitals and G0W0 levels, in PySCF (13 atoms): 154 s on 4 vCPUs (Intel Xeon)."]}